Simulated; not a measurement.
{"formula": "GdPt2Si2", "space_group": "P4/nmm", "property": "relaxed structure and formation energy", "method": {"name": "r²SCAN", "program": "dft", "known_error": "On alloys and other crystals with few anions or none in our tests, it missed measured formation enthalpies by 0.05 eV per atom and volumes by 1.5% on average. Its competing phases and elements may have used one too. Put on one zero, their energies agreed within 0.13 meV per atom in nine of ten, but about one magnetic run in fifty ended in another state."}, "notes": ["A learned potential took the relaxation's first steps, and DFT finished it. No distortion of lower symmetry was looked for, except any that an order of spins or orbitals brings, so the crystal may be unstable against one.", "The values with spin–orbit coupling rest on a further run, with no atom moved and the spins started along c. All the others leave it out.", "The hull is built from a list of measured and predicted phases of these elements, in the same method. Most of those were relaxed by a learned potential and then loosely by DFT, which in a few left the potential's cell as it was.", "In our tests the cohesive energies of 22 transition metals missed by 0.4 eV per atom on average, and a compound carries its elements' errors in proportion.", "The states at the Fermi level are averaged over about 0.1 eV.", "A label such as Pt1 counts that element's sites, in the structure's order.", "The formation energy is relative to ferromagnetic hcp Gd, fcc Pt and diamond Si.", "r²SCAN can choose the wrong magnetic order in a metal."], "caution": "Some of these results are doubtful; see the notes after them.", "structure": {"origin_choice": 2, "cell": {"a": 4.199, "c": 9.826}, "sites": [["Gd", "2c", 0.25, 0.25, 0.2543], ["Pt", "2a", 0.75, 0.25, 0], ["Pt", "2c", 0.25, 0.25, 0.6232], ["Si", "2b", 0.75, 0.25, 0.5], ["Si", "2c", 0.25, 0.25, 0.8672]], "relaxed_in": "r²SCAN", "before_relaxation": {"source": "a measured one from the Crystallography Open Database", "space_group": "P4/nmm", "origin_choice": 2, "cell": {"a": 4.183, "c": 9.813}, "sites": [["Gd", "2c", 0.25, 0.25, 0.256], ["Pt", "2a", 0.75, 0.25, 0], ["Pt", "2c", 0.25, 0.25, 0.624], ["Si", "2b", 0.75, 0.25, 0.5], ["Si", "2c", 0.25, 0.25, 0.869]]}}, "values": {"formation_energy_eV_per_atom": -1.152, "energy_above_hull_meV_per_atom": 0, "cohesive_energy_eV_per_atom": 6.1, "band_gap_eV": 0.0, "states_at_fermi_level_per_eV_per_atom": 0.44, "unenhanced_sommerfeld_coefficient_mJ_per_K2_per_mol_of_atoms": 1.03, "density_g_per_cm3": 11.57, "volume_Å3_per_atom": 17.33, "magnetic_order": "antiferromagnetic", "kind_of_order_is_decided_in_this_method": false, "net_moment_μB_per_formula_unit": 0.0, "formation_energy_with_spin_orbit_eV_per_atom": -1.144, "band_gap_with_spin_orbit_eV": 0.0, "states_at_fermi_level_with_spin_orbit_per_eV_per_atom": 0.45, "dimensions_of_bonding": 3, "is_polar": false, "nearest_neighbours_Å": {"Pt–Si": 2.4, "Gd–Si": 3.2}, "neighbours": {"Gd": "8 Si at 3.20 Å and 8 Pt (4 at 3.20 and 4 at 3.26 Å) [1 more Si at 3.80 Å]", "Pt1": "4 Si at 2.47 Å, 4 Pt at 2.97 Å and 4 Gd at 3.26 Å", "Pt2": "5 Si (1 at 2.40 and 4 at 2.42 Å) and 4 Gd at 3.20 Å", "Si1": "4 Pt at 2.42 Å, 4 Si at 2.97 Å and 4 Gd at 3.20 Å", "Si2": "5 Pt (1 at 2.40 and 4 at 2.47 Å) and 4 Gd at 3.20 Å [1 more Gd at 3.80 Å]"}, "lowest_mixture_of_other_formulas": [{"formula": "Gd2Pt3Si5", "space_group": "Ibam", "share_of_atoms": 0.444, "formation_energy_eV_per_atom": -1.016, "structure_is_by_analogy": true}, {"formula": "GdPt3Si2", "space_group": "C2/m", "share_of_atoms": 0.4, "formation_energy_eV_per_atom": -1.087, "structure_is_by_analogy": true}, {"formula": "Gd2Pt3Si2", "space_group": "Pbam", "share_of_atoms": 0.156, "formation_energy_eV_per_atom": -1.233, "structure_is_by_analogy": true}], "energy_above_that_mixture_meV_per_atom": -74}, "measured": ["Measured at an unlisted temperature: a = 4.183 Å and c = 9.813 Å (Gignoux et al., Journal of Magnetism and Magnetic Materials 102, 33, 1991; COD 1527414). The relaxed volume is 0.9% larger. In the measured cell, the relaxed fractional coordinates put every atom within 0.02 Å of its measured place.", "The measured magnetic order is antiferromagnetic, modulated, with k = (1/3, 1/3, 1/2), by neutron diffraction (Gignoux et al., Journal of Magnetism and Magnetic Materials, 1991).", "The measured direction of the moments is in the basal plane, below 7 K, by magnetic susceptibility, on a single crystal (Vasques et al., arXiv:2506.12170, 2025).", "The measured effective moment of the f ion is 8 μB, fitted above 190 K, from a Curie–Weiss fit, on a single crystal (Gomes Vasques et al., arXiv:2506.12170, 2025).", "A real order can be non-collinear, or repeat over a longer distance than any of the few arrangements that are calculated.", "Measured: volume 17.17 Å³/atom (diffraction)."], "notes_on_the_results": {"notes": ["Learned potentials relaxed some other structures of this formula and put them higher, and DFT didn't calculate them. The nearest is in space group I4/mmm, and is estimated to lie about 75 meV per atom higher.", "The relaxed crystal is itself among the listed phases, one from the Materials Project, and the Materials Project or the COD lists a sample in its space group.", "The magnetic order is undecided, since the lowest states are too close to rank with confidence."]}, "run_times": {"relaxation_and_ground_state": ["r²SCAN single point, 3 runs (10 atoms, spin-polarised): from 10 s (64 k-points) to 23 s (256 k-points, light settings) on 4 vCPUs (AMD EPYC), summing to 50 s.", "r²SCAN single point, 6 runs (spin-polarised): from 9 s (10 atoms, 576 k-points) to 33 s (20 atoms, 288 k-points) on 16 vCPUs (AMD EPYC), summing to 1.7 min.", "r²SCAN relaxation (10 atoms, 256 k-points, spin-polarised, 5 steps): 14 s on 16 vCPUs (AMD EPYC).", "r²SCAN single point with band energies (20 atoms, 288 k-points, bands at 143 k-points, spin-polarised): 71 s on 16 vCPUs (AMD EPYC).", "r²SCAN single point with density of states (20 atoms, 75 k-points, 600-point k-mesh for the density of states, spin-polarised): 45 s on 16 vCPUs (AMD EPYC).", "r²SCAN+SOC single point with density of states (20 atoms, 75 k-points, 600-point k-mesh for the density of states): 12 min on 16 vCPUs (AMD EPYC).", "Together these used 4.1 vCPU-hours."]}}